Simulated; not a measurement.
{"formula": "Y5Ge3", "space_group": "P6_3/mcm", "property": "dilute substitutional solute", "of": {"solute": "Ca"}, "method": {"name": "r²SCAN supercell, relaxed in a fixed cell and corrected for its strain", "program": "dft", "known_error": "In pure non-magnetic metals, plain r²SCAN missed 22 measured heats of solution by 0.13 eV on average and up to 0.5, 32 changes of volume by 0.6 Å³ and up to 3.8, with transition metals' the worst, and 18 bindings with a vacancy by 0.07 eV and up to 0.2, and all three heats at saturation were 0.3 to 0.7 eV too high; no compound was checked."}, "notes": ["One atom of Ca took the place of one of Y or Ge in a supercell of 48 atoms that repeats every 10.7 Å, and the atoms were relaxed in the fixed cell. Each of three unlike sites was calculated.", "An element's sites are numbered in the order in which the structure lists them."], "values": {"replaces": "Y", "site": ["Y", "4d", "1/3", "2/3", 0], "heat_of_solution_from_its_element_eV": -0.03, "chemical_potential_of_the_replaced_atom_for_that_heat_from_its_element_eV": -0.33, "heat_of_solution_at_saturation_eV": 0.1, "change_of_volume_Å3_per_solute_atom": 2.0}, "structure": {"cell": {"a": 8.497, "c": 6.441}, "sites": [["Y", "4d", "1/3", "2/3", 0], ["Y", "6g", 0.2429, 0, 0.25], ["Ge", "6g", 0.607, 0, 0.25]], "relaxed_in": "r²SCAN", "starting_structure": "a calculated one from the Materials Project"}, "ground_state": {"method": "r²SCAN", "program": "dft", "energy_above_hull_meV_per_atom": 0, "magnetic_order": "none"}, "notes_on_the_results": {"notes": ["Its heat of solution on Y1 is −0.03 eV, counted from fcc Ca (space group Fm-3m). That is for the growth of the host that favours the solute most, with a chemical potential, counted from the element at 0 K, of −0.33 eV for Y, in equilibrium with solid Y₄Ge₃ (structure by analogy). The heat would be 0.10 eV on Y2 and 2.54 eV on Ge, in the growth that favours each. So those differences needn't be site preferences. The Ca prefers the site of Y1 to that of Ge by 3.11 eV where the host is grown poorest in Y, and the site of Y1 to that of Ge by 2.23 eV where it is poorest in Ge. At saturation the heat on Y1 is 0.10 eV, with chemical potentials, counted from the elements at 0 K, of −0.12 eV for Ca and −0.33 eV for Y, in equilibrium with solid Y₄Ge₃ (structure by analogy) and solid Ca₂Ge from the Materials Project. That heat depends on how stable solid Y₄Ge₃ really is, for which only a predicted structure was used. The higher the heat at saturation, the less dissolves.", "With the Ca on Y1, relaxing moves the nearest atoms: 6 Ge by 0.03 Å outwards; 8 Y by 0.01 Å inwards. The Ca stays on the site, and as nearest neighbours has 6 Ge at 3.11 Å and 8 Y at 3.21 to 3.65 Å. By the cell's stress and the host's bulk modulus, each atom of Ca would swell the crystal by 2.0 Å³, or 8% of a mean atom's volume. This state has no moments, and no run started with one on the solute.", "On Y2 the Ca would change the volume by +2.7 Å³, and has 5 Ge at 2.96 to 3.54 Å and 2 Y at 3.55 Å. On Ge it would change the volume by +18.4 Å³, and has 9 Y at 3.03 to 3.69 Å and 2 Ge at 3.29 Å.", "No site between the atoms was calculated. Each cell was relaxed again after the Ca had been pushed 0.3 Å off its place, so that no symmetry could hold it. That gained no more than 0.02 eV. A lower form may still have been missed. Zero-point motion and the entropy of vibrations are left out."]}, "run_times": {"this_property": ["Choice of a supercell: 2 s on 16 vCPUs (Intel Xeon).", "r²SCAN single point, 6 runs: from 47 s (16 atoms, 336 k-points) to 2.5 min (48 atoms, 112 k-points) on 16 vCPUs (AMD EPYC), summing to 8.5 min.", "r²SCAN relaxation in a fixed cell, 9 runs (48 atoms, 3×3×3 k-mesh): from 28 s (3 steps) to 2.4 min (8 steps) on 16 vCPUs (AMD EPYC), summing to 11 min.", "Together these used 5.2 vCPU-hours.", "Its runs, timed or not, include those on the perfect crystal, but not any shared ones behind its elements' energies and its competing phases."]}}